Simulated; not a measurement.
{"formula": "K2Ag2US4", "space_group": "C2/m", "property": "relaxed structure and formation energy", "method": {"name": "r²SCAN", "program": "dft", "known_error": "On compounds of Pa to Cm in our tests, with or without rVV10, it missed over 50 measured formation enthalpies by 0.07 to 0.08 eV per atom and 147 volumes by 2.2% on average."}, "notes": ["A learned potential took the relaxation's first steps, and DFT finished it. No distortion of lower symmetry was looked for, except any that an order of spins or orbitals brings, so the crystal may be unstable against one.", "The values with spin–orbit coupling rest on a further run, with no atom moved and the spins started along c. All the others leave it out. With Pa to Cm we haven't tested the coupling's effect on the formation energy against measurement, and it can differ much between functionals and between programs.", "The hull is built from a list of measured and predicted phases of these elements, in the same method. Most of those were relaxed by a learned potential and then loosely by DFT, which in a few left the potential's cell as it was.", "In our tests the cohesive energies of 22 transition metals missed by 0.4 eV per atom on average, and a compound carries its elements' errors in proportion.", "In our tests the cohesive energies of Th to Cm missed by up to 1 eV per atom.", "A label such as S1 counts that element's sites, in the structure's order.", "The formation energy is relative to bcc K, fcc Ag, α-U and orthorhombic S₈.", "Our list of phases has no other structure of this formula, so none was compared.", "A partly filled 5f shell has several states in r²SCAN, and a calculation can end in one that is up to 0.1 eV per atom above the lowest, with another gap and another ranking of the magnetic orders.", "The moments on uranium are the spins alone, without the orbital moment, which opposes the spin and is usually as large or larger. The real moments on uranium, and their order, may be quite different, or they may vanish.", "Uranium has no stable isotope, so this crystal is radioactive.", "With spin–orbit coupling a gap in r²SCAN is usually too narrow, so it needn't be nearer the real one than the gap without.", "r²SCAN can choose the wrong magnetic order, or give one to a crystal that really has none."], "caution": "Some of these results are doubtful; see the notes after them.", "structure": {"cell": {"a": 14.337, "b": 4.156, "c": 9.178, "beta": 127.07}, "sites": [["K", "4i", 0.3671, 0, 0.2857], ["Ag", "4i", 0.3131, 0, 0.6283], ["U", "2a", 0, 0, 0], ["S", "4i", 0.0739, 0, 0.3569], ["S", "4i", 0.3526, 0, 0.9349]], "relaxed_in": "r²SCAN", "before_relaxation": {"source": "a calculated one, made by putting other elements into a structure from the Materials Project or the Crystallography Open Database and relaxing it with the learned potential PET-OMat", "space_group": "C2/m", "cell": {"a": 14.439, "b": 4.154, "c": 9.307, "beta": 127.42}, "sites": [["K", "4i", 0.3659, 0, 0.2809], ["Ag", "4i", 0.3158, 0, 0.6305], ["U", "2a", 0, 0, 0], ["S", "4i", 0.0727, 0, 0.3524], ["S", "4i", 0.3541, 0, 0.9337]]}}, "values": {"formation_energy_eV_per_atom": -1.244, "energy_above_hull_meV_per_atom": 0, "cohesive_energy_eV_per_atom": 3.99, "band_gap_eV": 0.59, "gap_is_direct": false, "least_direct_gap_eV": 0.7, "density_g_per_cm3": 5.02, "volume_Å3_per_atom": 24.24, "magnetic_order": "ferromagnetic", "kind_of_order_is_decided_in_this_method": false, "net_moment_μB_per_formula_unit": 2.0, "formation_energy_with_spin_orbit_eV_per_atom": -1.241, "band_gap_with_spin_orbit_eV": 0.44, "dimensions_of_bonding": 3, "is_polar": false, "nearest_neighbours_Å": {"Ag–S": 2.51, "U–S": 2.76, "K–S": 3.1}, "neighbours": {"K": "7 S at 3.10 to 3.53 Å and 1 K at 3.45 Å", "Ag": "4 S (1 at 2.51, 2 at 2.59 and 1 at 2.77 Å), 2 Ag at 2.83 Å and 2 U at 3.48 Å [AgS₄ tetrahedron, uneven bonds, angles 103 to 116°]", "U": "6 S (4 at 2.76 and 2 at 2.77 Å) and 4 Ag at 3.48 Å [US₆ octahedron, angles 82 to 98°]", "S1": "3 Ag (2 at 2.59 and 1 at 2.77 Å), 1 U at 2.77 Å and 4 K (2 at 3.35 and 2 at 3.53 Å)", "S2": "1 Ag at 2.51 Å, 2 U at 2.76 Å and 3 K (1 at 3.10 and 2 at 3.26 Å)"}, "shortest_distances_of_other_pairs_Å": {"K–Ag": 3.66}, "lowest_mixture_of_other_formulas": [{"formula": "K2US3", "space_group": "C2/m", "share_of_atoms": 0.444, "formation_energy_eV_per_atom": -1.766, "structure_is_by_analogy": true}, {"formula": "KAg5S3", "space_group": "P-62c", "share_of_atoms": 0.333, "formation_energy_eV_per_atom": -0.406, "structure_is_from": "the Materials Project"}, {"formula": "KAgUS3", "space_group": "Cmcm", "share_of_atoms": 0.222, "formation_energy_eV_per_atom": -1.416, "structure_is_by_analogy": true}], "energy_above_that_mixture_meV_per_atom": -9}, "notes_on_the_results": {"notes": ["Through its 4 S, Ag shares edges with 2 Ag and 2 U, and corners with 2 Ag (Ag–S–Ag 107°) and 1 U. Through its 6 S, U shares edges with 4 Ag and 2 U, and corners with 2 Ag. That count leaves out K.", "The magnetic order is undecided, since the states that were compared may fill their orbitals differently.", "The band gap is indirect, from Γ to the zone-boundary point k = (0.5, 0.5, −0.5). Both edges of the gap belong to the majority spin. The least direct gap within one spin lies at the zone-boundary point k = (0, 0, 0.5). r²SCAN puts the filled 5f levels of uranium too high and the empty ones too low, so the real gap may be much wider than r²SCAN's. Here k is in the reciprocal axes of the conventional cell.", "Spin–orbit coupling changes the gap by at most a third, and on average narrows the direct gaps by under a third of the least one, so the bands are taken not to be inverted by it."]}, "run_times": {"relaxation_and_ground_state": ["The learned potential PET-OMat, first guess at the structure, which DFT may not use (9 atoms): 9 s on 4 vCPUs (AMD EPYC).", "r²SCAN single point, 12 runs: from 11 s (9 atoms, 60 k-points, light settings) to 3.3 min (9 atoms, 200 k-points, spin-polarised) on 4 vCPUs, summing to 16 min.", "r²SCAN single point (9 atoms, 192 k-points, spin-polarised): 83 s on 16 vCPUs (AMD EPYC).", "r²SCAN single point, 2 runs (18 atoms, spin-polarised): 1.8 min (96 k-points) and 2.1 min (100 k-points) on one H100 GPU.", "r²SCAN relaxation, 2 runs (spin-polarised): 34 s (9 atoms, 200 k-points, 9 steps) and 1.7 min (18 atoms, 48 k-points, 4 steps) on one H100 GPU.", "r²SCAN relaxation, with its SCF unconverged (18 atoms, 48 k-points, spin-polarised, 3 steps): 6.9 min on 4 vCPUs (AMD EPYC).", "r²SCAN single point with band energies, 4 runs (9 atoms, spin-polarised): from 58 s (60 k-points, bands at 15 k-points) to 3.7 min (200 k-points, bands at 170 k-points) on 4 vCPUs, summing to 8.1 min.", "r²SCAN+SOC single point with band energies (9 atoms, 60 k-points, bands at 15 k-points): 8.5 min on 4 vCPUs (Intel Xeon 6975P-C).", "r²SCAN+SOC single point with band energies (9 atoms, 60 k-points, with a search for the band edges over many further k-points): 4.0 min on 16 vCPUs (AMD EPYC).", "Together these used 4.1 vCPU-hours and 6.2 min of an H100."]}}